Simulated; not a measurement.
{"formula": "K3PbIn3Br8", "space_group": "R-3m", "property": "refractive index and optical absorption", "method": {"name": "r²SCAN+rVV10 by independent particles, moved to HSE06's gap, without excitons, local fields, phonons or spin–orbit coupling", "program": "dft", "known_error": "In our tests on 54 crystals with direct gaps over 1.2 eV, it missed the refractive index measured below the gap by 3% on average, while Abbe numbers were about a quarter too high, and absorption near the edge was often only half the measured."}, "notes": ["If p, d or f levels of Pb form a band edge, spin–orbit coupling mixes them, which can brighten a weak or forbidden transition, though not one that parity forbids, and can shrink the spread between polarisations.", "The onsets share the error of HSE06's gap. In our tests on ten halides of Tl or Pb, HSE06 without spin–orbit coupling missed the measured gap by 0.3 eV on average, either way.", "In our tests on five halides of Tl or Pb, HSE06's gap with the coupling was 0.4 to 1.0 eV narrower than the measured one.", "Coordinates of k are in the reciprocal axes of the conventional cell.", "The remaining notes are on the crystal's structure and ground state.", "Without spin–orbit coupling, the gap in r²SCAN+rVV10 of a halide of Tl or Pb is typically about 10% too narrow.", "With spin–orbit coupling a gap in r²SCAN+rVV10 is usually too narrow, so it needn't be nearer the real one than the gap without."], "caution": "Some of these results are doubtful; see the notes after them.", "values": {"refractive_index_at_long_wavelengths": 1.94, "electronic_permittivity": 3.77, "refractive_index_at_589_nm": 2.02, "refractive_index_at_589_nm_by_polarisation": {"across c": 2.03, "along c": 2.02}, "birefringence_at_long_wavelengths": 0.009, "birefringence_at_589_nm": 0.011, "abbe_number": 16, "onset_of_direct_absorption_at_1_per_μm_eV": 3.69, "onset_above_band_gap_eV": 0.36, "onset_of_direct_absorption_at_10_per_μm_eV": 4.15, "direct_absorption_at_589_nm_per_μm": 0, "efficiency_of_an_ideal_solar_cell_0.5_μm_thick_by_direct_absorption_percent": 0.8}, "structure": {"cell": {"a": 9.205, "c": 22.956}, "sites": [["K", "9d", 0.5, 0, 0.5], ["Pb", "3a", 0, 0, 0], ["In", "9e", 0.5, 0, 0], ["Br", "6c", 0, 0, 0.2479], ["Br", "18h", 0.1539, 0.8461, 0.0786]], "relaxed_in": "r²SCAN+rVV10", "starting_structure": "a calculated one from the Alexandria database"}, "ground_state": {"method": "r²SCAN+rVV10", "program": "dft", "energy_above_hull_meV_per_atom": 53, "magnetic_order": "none"}, "notes_on_the_results": {"notes": ["Every transition is moved up by 0.51 eV, which makes the least direct gap 3.43 eV, as in HSE06. The band gap in HSE06 is 3.33 eV, and without phonons nothing is absorbed between the two.", "The transition across r²SCAN+rVV10's least direct gap, at the zone-boundary point k = (0, 0, 1.5), is weak: its Kane energy 2|p|²/m is 0.61 eV, as a mean over polarisations (0.00 across c and 1.8 along c). The first transition at that point whose mean Kane energy is 1 eV or more lies 0.73 eV higher.", "Some polarisation reaches 1 per μm at 3.47 eV, and at 3.91 eV all of them do, a spread of 0.44 eV. By axis, it is first reached at 3.91 eV across c and 3.47 eV along c.", "Up to 10 eV, the mean ε₂, smoothed by 0.1 eV, has peaks of 2.3 at 4.4 eV, 9.2 at 5.7 eV and 5.2 at 7.3 eV.", "Spin–orbit coupling, which is left out, narrows the least direct gap by 0.25 eV, and may move the onsets by as much."]}, "run_times": {"this_property": ["HSE06 single point with band energies (15 atoms, 16 k-points, bands at 2 k-points): 12 s on 16 vCPUs (AMD EPYC).", "r²SCAN+rVV10 single point with independent-particle optics (15 atoms, 3×3×3 k-mesh, 163 bands, k·p interpolation between the k-points): 67 s on 4 vCPUs (Intel Xeon).", "r²SCAN+rVV10 single point with independent-particle optics (15 atoms, 3×3×3 k-mesh, 1 k-point for the optics, 38 empty bands): 39 s on 4 vCPUs (Intel Xeon).", "Together these used 10 vCPU-minutes."]}}